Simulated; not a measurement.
{"formula": "Rb3ZrSe3", "space_group": "C2/m", "property": "electric field gradients and quadrupole couplings", "method": {"name": "r²SCAN+rVV10", "program": "dft", "known_error": "In our tests on 74 crystals, 83 quadrupole couplings of various elements lay typically 10% from the measured ones, and within 25% four times in five, though small ones can be far off."}, "notes": ["The gradients are for atoms at rest. Vzz is the tensor's principal value of largest size. A coupling is the size of eQVzz/h, for the isotope's tabulated quadrupole moment Q (Stone, IAEA, INDC(NDS)-0833, 2021). A site's number counts its element's sites in the structure's order."], "caution": "Some of these results are doubtful; see the notes after them.", "values": {"sites": {"Rb1": {"Vzz_1e21_V_per_m2": -0.9, "asymmetry": 0.81, "Vzz_axis": "at 70° to its shortest bond (to Se)", "isotope": "87Rb", "quadrupole_coupling_size_MHz": 2.92, "highest_NQR_line_MHz": 1.61}, "Rb2": {"Vzz_1e21_V_per_m2": 3.37, "asymmetry": 0.76, "Vzz_axis": "along b", "isotope": "87Rb", "quadrupole_coupling_size_MHz": 10.9, "highest_NQR_line_MHz": 5.95}, "Rb3": {"Vzz_1e21_V_per_m2": -2.87, "asymmetry": 0.06, "Vzz_axis": "at 42° to its shortest bond (to Se)", "isotope": "87Rb", "quadrupole_coupling_size_MHz": 9.26, "highest_NQR_line_MHz": 4.63}, "Zr": {"Vzz_1e21_V_per_m2": -8.98, "asymmetry": 0.71, "isotope": "91Zr", "quadrupole_coupling_size_MHz": 38.2, "highest_NQR_line_MHz": 10.6}, "Se1": {"Vzz_1e21_V_per_m2": -4.83, "asymmetry": 0.89}, "Se2": {"Vzz_1e21_V_per_m2": -3.83, "asymmetry": 0.6}}}, "structure": {"cell": {"a": 9.155, "b": 13.73, "c": 8.416, "beta": 104.09}, "sites": [["Rb", "4g", 0, 0.1695, 0], ["Rb", "4h", 0, 0.2734, 0.5], ["Rb", "4i", 0.3904, 0, 0.1357], ["Zr", "4i", 0.1563, 0, 0.6394], ["Se", "4i", 0.1175, 0, 0.3193], ["Se", "8j", 0.209, 0.3484, 0.2225]], "relaxed_in": "r²SCAN+rVV10", "starting_structure": "a calculated one from the Alexandria database"}, "ground_state": {"method": "r²SCAN+rVV10", "program": "dft", "energy_above_hull_meV_per_atom": 35, "magnetic_order": "none"}, "notes_on_the_results": {"notes": ["Where the asymmetry is near 1, Vzz's sign and axis say little.", "The remaining notes are on the crystal's structure and ground state.", "At its size, the gap in r²SCAN+rVV10 is typically 20 to 40% too narrow, by our tests, and can be under half the real one."]}, "run_times": {"this_property": ["r²SCAN+rVV10 single point with electric field gradients (14 atoms, 84 k-points): 8 s on 16 vCPUs (AMD EPYC)."]}}